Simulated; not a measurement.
{"material": "amorphous SiO₂/largely crystalline HfO₂ with an oxide layer of 75% Dy and 25% La", "family": "dipole layers between amorphous silica and largely crystalline hafnia", "design": {"dopant": "La", "codopant": "Dy", "share": 75}, "added_cations_1e14_per_cm2": {"Dy": 5.44, "La": 1.81}, "method": "Learned potentials made this structure. NEP89 quenched the two films, and PET-MAD relaxed them, and then, with every mass set to 25 u, melted the middle of the stack at 5000 K, held it at 3200 K for 4.5 ps, cooled it to 1400 K in 9 ps and then to 100 K, and relaxed it. r²SCAN in our DFT code at 500 eV (PAW, Γ point, dipole correction) then relaxed it for up to 12 steps, towards 0.12 eV/Å. Atoms tagged 0 stayed where the potentials put them, and those tagged 2 moved as one body. The undoped stacks' and crystalline oxides' values were calculated beforehand in our DFT code, with the same PAW files. A threshold shift is the vacuum step of a blank, which is the same stack with a layer of HfO₂, less this stack's. The learned potential is poor for open 4f shells, so it melted Y in place of Dy, and only the DFT relaxation tells the two apart. There Dy is trivalent, with its 4f electrons held in the core, so their levels are left out of the gap.", "check_against_measurements": "This method missed its check: for six elements, differences between mean shifts were 0.32 V off, where 0.25 was allowed and predicting no change gives 0.44. That supports a large change's direction, and not its size. The other quantities are unchecked. Measured with Dy alone, in other stacks: about −0.25 V from a 1 nm cap, of which an unknown share reached the interface (Van Elshocht et al., Journal of Vacuum Science and Technology B 27, 209, 2009).", "limits": "There is no silicon channel, gate metal or fixed charge, and the layer was put at the interface by hand. The potentials have no explicit long-range electrostatics. PET-MAD's energies favour large dipoles more than r²SCAN's do, so it probably exaggerates differences between layers. The slab's free faces can set its gap. The melt's height is fixed by an assumed volume for each oxide, which the added thickness mostly repeats.", "note": "This is one small glass. Its step scatters from glass to glass by 0.6 to 1.2 V, depending on the layer, so only the mean of many is a prediction. A state's shares are as our DFT code divides it among the atoms, and another division would give other shares.", "caution": "Some of these results are doubtful; see the notes after them.", "zero_of_the_shifts": "The blank only adds HfO₂ to HfO₂, which should shift nothing, yet its vacuum step lies 0.26 ± 0.05 V from that of the stack with no layer, for an unknown cause. So the zero of these shifts is unsure by about that much, and those from the blank were mostly more negative than the measured ones.", "threshold_shift_of_all_cells_V": {"mean": -0.403, "standard_error": 0.076, "cells": 128, "mean_from_the_stack_with_no_layer": -0.138}, "r2SCAN": {"vacuum_step_hafnia_less_silica_eV": -1.009, "slab_gap_eV": 4.457, "highest_filled_state_shares": {"O": 0.95, "Si": 0.0, "Hf": 0.05, "Dy": 0.0, "La": 0.0}, "lowest_empty_state_shares": {"O": 0.5, "Si": 0.03, "Hf": 0.37, "Dy": 0.06, "La": 0.05}, "threshold_shift_V": 0.041, "largest_force_left_eV_per_angstrom": 0.071, "dopants": {"Dy": {"effective_coordination_number": 5.6, "oxygen_bond_angstrom": 2.287, "share_of_its_oxygens_on_Si": 0.54, "share_of_its_oxygens_on_Hf": 0.57}, "La": {"effective_coordination_number": 5.33, "oxygen_bond_angstrom": 2.41, "share_of_its_oxygens_on_Si": 0.4, "share_of_its_oxygens_on_Hf": 0.6}}, "Si_O_Si_bridges": 42, "oxygens_on_one_Si": 13, "O_O_bonds": 0}, "structure_from_the_learned_potentials": {"cell_angstrom": [10.5, 10.5, 29.0], "elements": "O O O Si O O Si O O Si Si Si O O Si Si O Si O Si O Si Si Si O O Si O Si O O O Si Si O O Si O O Si O O Si O O O O O O O O O O Si O Si Si O O Si O O O O O O O O Si O O O O Hf Hf O O O O O O O O Hf Hf O O Hf O O O Hf O O O O Hf Hf O O O O Hf O Hf O O O Hf O Hf Hf O O O O O Hf Hf Hf O O O Hf Hf O O Hf O Hf O O O Hf O Hf O O O O Hf O Hf O O O O Dy Dy Dy O Dy O O La O La O Dy O O O Dy O", "tags": "01101111001111000100001000001101110101111011110100001100111001111000101021211221222121121211111111222211122221221211122112212211122222112112221111111111111111111111", "positions_angstrom": [[9.99, 1.163, 5.256], [6.889, 1.395, 10.876], [1.613, 9.951, 13.883], [6.334, 0.602, 7.046], [0.022, 8.287, 9.238], [9.983, 6.245, 13.852], [9.814, 6.357, 12.245], [3.452, 7.259, 12.526], [8.33, 4.993, 7.749], [7.31, 4.896, 9.013], [9.7, 2.47, 9.088], [5.566, 7.429, 9.594], [10.289, 9.469, 11.531], [0.307, 2.811, 10.246], [10.016, 8.405, 7.637], [2.273, 7.023, 6.866], [2.165, 5.665, 5.968], [8.716, 8.987, 11.871], [5.89, 4.426, 8.332], [10.462, 2.546, 6.045], [2.137, 4.033, 8.037], [7.879, 7.685, 5.823], [4.883, 4.798, 10.765], [8.198, 4.75, 6.132], [9.816, 9.944, 7.136], [5.176, 10.099, 6.494], [4.969, 8.501, 6.716], [7.59, 0.715, 6.027], [8.242, 3.484, 16.724], [6.957, 6.592, 9.322], [8.616, 7.689, 7.26], [6.485, 4.497, 10.673], [0.756, 3.976, 11.268], [0.76, 8.466, 10.682], [2.608, 6.528, 8.391], [8.45, 3.54, 9.528], [9.007, 10.452, 5.811], [1.414, 3.459, 12.643], [3.776, 4.044, 9.859], [7.62, 0.407, 9.87], [3.925, 9.764, 12.727], [3.49, 7.952, 6.271], [3.819, 5.898, 13.361], [0.674, 7.157, 11.753], [9.096, 1.032, 9.498], [3.821, 0.65, 14.945], [8.546, 9.016, 5.059], [9.821, 4.807, 11.714], [6.987, 0.029, 8.411], [0.841, 7.789, 6.915], [8.214, 6.169, 5.289], [1.482, 3.083, 5.684], [4.561, 6.282, 10.181], [3.211, 9.848, 14.216], [6.249, 7.796, 5.978], [5.566, 3.624, 6.933], [2.616, 5.04, 9.187], [8.476, 9.48, 13.37], [2.36, 8.811, 10.725], [2.477, 4.132, 6.452], [10.492, 2.224, 7.628], [8.61, 7.319, 11.807], [7.835, 9.47, 10.618], [5.157, 8.534, 10.786], [4.293, 4.726, 12.313], [5.664, 2.043, 7.246], [4.088, 3.887, 6.305], [4.992, 8.235, 8.305], [3.761, 8.596, 11.609], [6.736, 4.058, 5.885], [1.54, 5.108, 10.403], [9.41, 3.754, 5.702], [3.582, 0.479, 21.927], [8.512, 0.487, 19.747], [2.169, 5.736, 22.412], [5.299, 4.226, 19.499], [2.178, 9.208, 20.293], [8.79, 2.237, 23.892], [8.792, 9.233, 23.893], [2.518, 5.772, 20.198], [1.054, 0.486, 22.127], [6.305, 3.988, 22.127], [0.732, 9.237, 23.939], [6.472, 5.534, 18.73], [10.086, 0.486, 23.519], [4.166, 1.835, 18.503], [10.283, 7.309, 18.106], [2.17, 9.236, 22.412], [6.139, 5.717, 16.743], [8.791, 5.738, 23.894], [7.834, 2.329, 20.344], [9.41, 3.703, 19.852], [7.077, 0.308, 18.3], [2.396, 7.658, 17.972], [7.648, 5.862, 20.32], [9.367, 2.379, 13.476], [3.377, 7.652, 19.812], [6.267, 8.982, 18.62], [8.833, 7.48, 21.934], [3.54, 9.234, 23.885], [8.834, 0.481, 21.936], [0.732, 2.237, 23.94], [3.217, 0.502, 19.731], [3.021, 4.916, 17.818], [0.721, 1.903, 17.475], [6.306, 0.488, 22.126], [3.58, 3.983, 21.929], [1.052, 3.986, 22.124], [4.833, 7.486, 23.514], [8.249, 4.613, 15.523], [7.422, 9.237, 22.42], [2.168, 2.237, 22.412], [7.578, 9.122, 20.322], [5.98, 2.236, 23.94], [4.993, 6.057, 14.475], [5.372, 9.128, 16.854], [2.392, 2.256, 20.332], [4.833, 0.485, 23.512], [10.086, 3.985, 23.518], [1.129, 5.658, 18.177], [5.08, 7.074, 18.83], [1.055, 7.485, 22.126], [6.307, 7.488, 22.129], [3.413, 3.886, 19.497], [4.833, 3.986, 23.513], [5.98, 5.736, 23.941], [7.681, 7.45, 18.253], [0.689, 9.146, 17.732], [10.188, 5.628, 19.863], [7.42, 2.237, 22.419], [3.538, 2.234, 23.882], [3.54, 5.737, 23.884], [0.733, 5.735, 23.939], [10.086, 7.485, 23.518], [4.618, 9.473, 19.66], [9.064, 7.432, 19.796], [3.582, 7.482, 21.927], [4.508, 3.159, 15.513], [1.937, 0.318, 18.135], [8.831, 3.984, 21.936], [7.421, 5.737, 22.421], [5.98, 9.238, 23.94], [6.053, 4.322, 15.122], [9.894, 9.415, 19.306], [0.289, 5.426, 16.376], [1.406, 2.449, 15.53], [2.466, 5.546, 14.177], [4.331, 7.146, 16.534], [1.373, 7.563, 14.172], [7.857, 3.004, 11.882], [0.202, 8.376, 15.804], [5.236, 1.222, 16.76], [10.294, 0.214, 16.801], [3.28, 8.433, 15.04], [8.937, 6.89, 16.146], [0.763, 3.696, 18.614], [9.98, 0.402, 14.444], [9.957, 1.77, 19.15], [3.013, 2.645, 14.146], [9.558, 2.648, 16.433], [6.845, 2.734, 16.475], [6.595, 3.659, 13.424], [10.43, 3.967, 14.599], [8.237, 4.231, 18.194]]}, "structure_after_r2SCAN": {"cell_angstrom": [10.5, 10.5, 29.0], "elements": "O O O Si O O Si O O Si Si Si O O Si Si O Si O Si O Si Si Si O O Si O Si O O O Si Si O O Si O O Si O O Si O O O O O O O O O O Si O Si Si O O Si O O O O O O O O Si O O O O Hf Hf O O O O O O O O Hf Hf O O Hf O O O Hf O O O O Hf Hf O O O O Hf O Hf O O O Hf O Hf Hf O O O O O Hf Hf Hf O O O Hf Hf O O Hf O Hf O O O Hf O Hf O O O O Hf O Hf O O O O Dy Dy Dy O Dy O O La O La O Dy O O O Dy O", "tags": "01101111001111000100001000001101110101111011110100001100111001111000101021211221222121121211111111222211122221221211122112212211122222112112221111111111111111111111", "positions_angstrom": [[9.99, 1.163, 5.256], [6.859, 1.473, 10.832], [1.76, 10.24, 13.644], [6.334, 0.602, 7.046], [0.027, 8.375, 9.212], [10.103, 6.492, 13.711], [9.906, 6.504, 12.117], [3.454, 7.444, 12.382], [8.33, 4.993, 7.749], [7.31, 4.896, 9.013], [9.701, 2.502, 9.081], [5.621, 7.452, 9.571], [10.348, 9.579, 11.497], [0.307, 2.855, 10.231], [10.016, 8.405, 7.637], [2.273, 7.023, 6.866], [2.165, 5.665, 5.968], [8.775, 9.082, 11.85], [5.89, 4.426, 8.332], [10.462, 2.546, 6.045], [2.137, 4.033, 8.037], [7.879, 7.685, 5.823], [4.897, 4.85, 10.739], [8.198, 4.75, 6.132], [9.816, 9.944, 7.136], [5.176, 10.099, 6.494], [4.969, 8.501, 6.716], [7.59, 0.715, 6.027], [8.381, 3.869, 16.48], [6.996, 6.605, 9.299], [8.616, 7.689, 7.26], [6.494, 4.547, 10.651], [0.76, 4.049, 11.213], [0.828, 8.613, 10.604], [2.608, 6.528, 8.391], [8.457, 3.574, 9.529], [9.007, 10.452, 5.811], [1.475, 3.579, 12.559], [3.79, 4.081, 9.846], [7.604, 0.466, 9.861], [4.073, 9.955, 12.539], [3.49, 7.952, 6.271], [3.796, 6.09, 13.228], [0.767, 7.277, 11.603], [9.086, 1.076, 9.494], [3.972, 0.921, 14.708], [8.546, 9.016, 5.059], [9.87, 4.93, 11.664], [6.987, 0.029, 8.411], [0.841, 7.789, 6.915], [8.214, 6.169, 5.289], [1.482, 3.083, 5.684], [4.597, 6.33, 10.158], [3.342, 10.112, 14.005], [6.249, 7.796, 5.978], [5.566, 3.624, 6.933], [2.628, 5.053, 9.166], [8.57, 9.546, 13.361], [2.419, 9.003, 10.604], [2.477, 4.132, 6.452], [10.492, 2.224, 7.628], [8.67, 7.426, 11.702], [7.86, 9.564, 10.633], [5.254, 8.595, 10.719], [4.24, 4.83, 12.266], [5.664, 2.043, 7.246], [4.088, 3.887, 6.305], [4.992, 8.235, 8.305], [3.832, 8.764, 11.475], [6.736, 4.058, 5.885], [1.538, 5.165, 10.345], [9.41, 3.754, 5.702], [3.704, 0.914, 21.615], [8.626, 0.92, 19.434], [2.291, 6.171, 22.1], [5.413, 4.629, 19.195], [2.301, 9.635, 19.989], [8.912, 2.672, 23.58], [8.914, 9.668, 23.581], [2.643, 6.202, 19.898], [1.176, 0.921, 21.815], [6.427, 4.422, 21.815], [0.854, 9.672, 23.627], [6.604, 5.929, 18.457], [10.208, 0.92, 23.207], [4.303, 2.238, 18.218], [10.412, 7.721, 17.84], [2.292, 9.671, 22.101], [6.318, 6.122, 16.465], [8.913, 6.172, 23.582], [7.953, 2.76, 20.025], [9.567, 4.13, 19.572], [7.203, 0.698, 17.976], [2.515, 8.073, 17.696], [7.771, 6.294, 20.025], [9.43, 2.594, 13.361], [3.507, 8.087, 19.516], [6.391, 9.369, 18.318], [8.955, 7.915, 21.623], [3.662, 9.669, 23.573], [8.956, 0.916, 21.624], [0.853, 2.672, 23.628], [3.361, 0.926, 19.439], [3.201, 5.419, 17.502], [0.893, 2.3, 17.252], [6.428, 0.923, 21.815], [3.702, 4.418, 21.617], [1.174, 4.421, 21.812], [4.955, 7.921, 23.202], [8.351, 4.933, 15.229], [7.544, 9.672, 22.108], [2.29, 2.672, 22.1], [7.695, 9.555, 20.015], [6.101, 2.671, 23.628], [5.0, 6.289, 14.289], [5.501, 9.475, 16.565], [2.516, 2.674, 20.023], [4.955, 0.92, 23.201], [10.208, 4.42, 23.206], [1.265, 6.095, 17.903], [5.223, 7.477, 18.571], [1.177, 7.92, 21.814], [6.428, 7.922, 21.817], [3.523, 4.313, 19.18], [4.955, 4.421, 23.201], [6.102, 6.171, 23.629], [7.815, 7.857, 17.955], [0.81, 9.549, 17.476], [10.319, 6.047, 19.578], [7.542, 2.672, 22.107], [3.66, 2.669, 23.571], [3.662, 6.172, 23.572], [0.855, 6.17, 23.627], [10.207, 7.92, 23.206], [4.745, 9.888, 19.356], [9.189, 7.862, 19.504], [3.704, 7.917, 21.616], [4.604, 3.453, 15.384], [2.092, 0.699, 17.842], [8.952, 4.419, 21.624], [7.543, 6.172, 22.109], [6.102, 9.673, 23.628], [6.127, 4.614, 14.943], [10.016, 9.832, 19.039], [0.401, 5.81, 16.138], [1.58, 2.782, 15.343], [2.439, 5.78, 14.034], [4.436, 7.458, 16.318], [1.451, 7.843, 13.999], [7.873, 3.073, 11.841], [0.277, 8.785, 15.546], [5.397, 1.547, 16.514], [10.411, 0.627, 16.584], [3.365, 8.709, 14.843], [9.015, 7.225, 15.897], [0.984, 4.118, 18.364], [10.126, 0.62, 14.24], [10.108, 2.198, 18.911], [3.182, 2.878, 13.947], [9.73, 3.074, 16.248], [6.984, 3.1, 16.307], [6.549, 3.778, 13.291], [10.596, 4.258, 14.427], [8.396, 4.688, 17.913]]}, "notes_on_the_results": {"known_limit": "Where our DFT code holds a lanthanide's 4f shell in the core, it uses pslibrary's PAW files with an added f projector. That projector was set by agreement with VASP, so a repeat in VASP isn't wholly independent. "}, "run_times": ["melt and quench of 2 cells with the learned potential PET-MAD, 64 runs (164 atoms): 2,496 to 7,906 s each on 4 vCPUs (AMD EPYC, Intel Xeon).", "r²SCAN relaxation in our DFT code, 128 runs (164 atoms): 144 to 1,318 s each on 16 vCPUs (AMD EPYC, Intel Xeon).", "HSE06 single point in our DFT code, 4 runs (164 atoms): 440 to 667 s each on 16 vCPUs (AMD EPYC)."]}